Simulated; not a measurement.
{"material": "amorphous Y₂O₃", "defect": "interstitial H", "method": "These results are calculated by density functional theory, in the hybrid HSE06 unless a key names another functional. The film is modelled by 6 periodic cells, with no surface, which were chosen from 12 for a low energy and a wide gap. First the learned potential PET-MAD-S 1.6 quenched them from the melt at about 600 K/ps, with springs to keep hot anions from pairing. r²SCAN then aged each by keeping whichever of over 100 local disturbances lowered it, and r²SCAN+rVV10 relaxed it to zero stress. Plain r²SCAN then relaxed its atoms once more. Each site is a random hollow of a cell. The film only relaxes about the defect, and isn't melted or annealed with it, so an impurity that was there during growth may be bonded otherwise. The search can move the defect by a bond or more, and to another place at each charge. Our plane-wave PAW DFT code relaxed each charge at fixed volume and spin, first in r²SCAN (500 eV) from distorted starts and from the neighbouring charges' structures, and then in HSE06 (450 eV) from the best of those, at the k-point (¼, ¼, ¼), with Γ too for the band edges. Spin–orbit coupling and zero-point motion are left out. Charged cells have Kumagai and Oba's correction, and vertical levels that of Gake et al., both in our own code, with the film's dielectric constants from perturbation theory in r²SCAN, at Γ in one to three of its cells.", "known_error": "In our tests, mostly on vacancies, H and main-group guests in oxides and nitrides, a site's thermodynamic level in HSE06 moved by 0.05 eV in VASP at the same structures (root mean square), by 0.2 in a cell four times as large, and by 0.2 with 60% more starts, which moved a mean of six sites by 0.1. Most hardly moved, and a few by 1 eV or more. Those starts moved HSE06's vertical levels by 0.4 eV, and formation energies in both HSE06 and r²SCAN by 0.2, apart from two sites in Si₃N₄. Where we compared them, HSE06's gaps of such cells lay from about 1.5 eV under measured ones (SiO₂ and AlN) to about 1 over (Nb₂O₅), so whether a level near an edge is in a real film's gap isn't settled.", "check_against_measurements": "In HSE06, eleven vertical levels in amorphous oxides were 0.9 eV from measured absorption, photoemission and detrapping energies (root mean square), which misses our bar of 0.6, though an absorption also has the attraction that these leave out. The error in a change was 1.2 eV, against 2.1 for predicting none. HSE06's thermodynamic levels in two silicate glasses failed against redox potentials in melts: under 80% of pairs were in order, and changes were worse than predicting none. A melt compensates each charge and these cells don't, and the errors follow the defect's charge, by about 1 eV for each unit.", "definitions": "A level is the Fermi level at which two relaxed charges are equal in energy, whatever barrier lies between them. A vertical level keeps the atoms of its first charge, and has no attraction between electron and hole. Each method's edges are its own highest filled and lowest empty levels of the same cell with nothing added. They can be tail states, and they and the film's own traps can lie on the miscoordinated atoms that a fast quench leaves. U is the level at which a charge gains an electron less that at which it loses one. It is given only at sites where every carrier is on or beside the defect, so its mean needn't be the difference of the mean levels. A carrier counts as spread if under about half of it lies in a sphere of 15 atoms' volume. So small a cell can't hold a shallow, hydrogen-like state. A state with no unpaired electron is spin-restricted. Each method has its own state of each charge, which is the lowest that it found, except that one with a spread carrier has to be 0.7 eV lower to count, and one with a carrier trapped elsewhere 0.5 eV. Charges that weren't tried can be lower, as the film itself can trap further carriers. A bond is any contact within 0.45 Å of the covalent radii's sum that no third atom bridges at over 80°. Formation energies have the Fermi level at the method's own valence edge, and exchange atoms with H₂ molecules. They leave out what the glass itself gained, where undoing the defect shows a gain. An atom's spin or share is that in its Voronoi cell.", "charges_tried": ["+1", "0", "−1"], "site": "5 of 6", "place_angstrom": [10.51, 10.09, 5.8], "the_host_cells_atoms_by_number_of_bonds_in_r2scan": {"O": {"3": 5, "4": 52, "5": 5, "6": 1}, "Y": {"5": 7, "6": 26, "7": 9}}, "structure_before_relaxing_made_from_the_r2scan_host": {"lattice_angstrom": [[11.606, -0.071, -0.115], [-0.07, 11.748, 0.019], [-0.113, 0.019, 11.492]], "positions_angstrom": {"O1": [10.02, 11.46, 0.29], "O2": [5.83, 6.68, 4.53], "O3": [5.12, 6.99, 0.14], "O4": [5.86, 2.16, 5.34], "O5": [7.75, 8.79, 0.05], "O6": [5.95, 8.96, 6.65], "O7": [10.16, 11.5, 8.87], "O8": [7.33, 9.49, 8.81], "O9": [3.07, 3.75, 8.38], "O10": [5.1, 6.6, 9.06], "O11": [9.35, 2.87, 2.49], "O12": [8.07, 8.99, 4.51], "O13": [7.64, 5.45, 11.16], "O14": [9.3, 3.18, 8.11], "O15": [1.24, 4.76, 2.59], "O16": [7.51, 0.63, 9.1], "O17": [7.93, 6.79, 2.24], "O18": [1.16, 11.25, 11.47], "O19": [6.03, 9.17, 2.44], "O20": [0.23, 3.73, 6.17], "O21": [3.71, 4.1, 11.32], "O22": [0.75, 6.33, 7.71], "O23": [4.55, 1.02, 8.85], "O24": [3.56, 6.6, 2.32], "O25": [1.36, 7.39, 4.32], "O26": [1.28, 2.33, 0.4], "O27": [5.48, 4.69, 6.63], "O28": [10.47, 6.17, 4.54], "O29": [8.05, 6.95, 6.63], "O30": [3.5, 7.1, 6.79], "O31": [1.9, 6.81, 10.3], "O32": [2.93, 2.12, 5.91], "O33": [4.46, 9.83, 8.83], "O34": [0.55, 2.98, 9.22], "O35": [1.55, 0.53, 8.9], "O36": [5.76, 4.65, 2.21], "O37": [11.71, 2.28, 3.41], "O38": [7.71, 11.38, 6.36], "O39": [3.32, 11.13, 2.91], "O40": [9.93, 2.49, 11.21], "O41": [8.01, 4.54, 4.17], "O42": [1.34, 8.44, 1.75], "O43": [7.36, 2.76, 0.34], "O44": [10.38, 8.77, 10.64], "O45": [3.64, 4.59, 4.29], "O46": [10.52, 8.72, 7.36], "O47": [6.99, 11.58, 0.38], "O48": [9.33, 1.84, 5.33], "O49": [1.23, 9.65, 5.9], "O50": [4.47, 11.13, 6.07], "O51": [4.02, 9.57, 11.51], "O52": [10.23, 5.37, 1.35], "O53": [5.89, 11.7, 3.49], "O54": [3.1, 2.28, 2.96], "O55": [11.45, 0.51, 6.31], "O56": [3.75, 8.88, 4.64], "O57": [10.14, 8.36, 1.98], "O58": [1.7, 9.36, 8.74], "O59": [6.21, 3.4, 9.33], "O60": [-1.37, 5.92, 9.82], "O61": [0.49, 11.15, 2.89], "O62": [3.98, 0.79, 0.1], "O63": [8.89, 11.62, 3.09], "Y64": [11.05, 4.48, 8.16], "Y65": [1.29, 2.04, 7.31], "Y66": [5.9, 6.76, 6.98], "Y67": [10.87, 0.44, 4.15], "Y68": [3.0, 7.7, 0.5], "Y69": [3.5, 4.34, 1.99], "Y70": [5.75, 9.66, 4.62], "Y71": [9.14, 1.1, 7.5], "Y72": [5.92, 11.11, 7.82], "Y73": [2.93, 10.94, 10.0], "Y74": [8.73, 1.19, 1.16], "Y75": [2.66, 2.59, 10.25], "Y76": [5.09, 10.95, 1.5], "Y77": [8.31, 9.07, 6.86], "Y78": [11.31, 3.44, 1.38], "Y79": [1.81, 3.44, 4.46], "Y80": [5.71, 8.55, 10.22], "Y81": [5.97, 1.46, 10.52], "Y82": [1.9, 9.57, 3.72], "Y83": [8.55, 10.51, 10.28], "Y84": [10.03, 3.69, 4.56], "Y85": [9.22, 7.06, 0.11], "Y86": [4.16, 0.9, 4.5], "Y87": [3.44, 6.72, 4.57], "Y88": [11.41, 0.99, 10.36], "Y89": [11.44, 9.84, 0.88], "Y90": [5.53, 5.09, 10.64], "Y91": [0.03, 6.72, 2.7], "Y92": [8.31, 6.74, 4.47], "Y93": [8.25, 9.46, 2.32], "Y94": [2.88, 5.96, 8.52], "Y95": [5.84, 4.29, 4.56], "Y96": [0.21, 10.6, 7.73], "Y97": [4.86, 2.85, 7.46], "Y98": [8.44, 3.7, 10.05], "Y99": [0.1, 7.53, 6.05], "Y100": [5.78, 7.0, 2.2], "Y101": [7.98, 4.49, 1.81], "Y102": [2.11, 0.73, 1.7], "Y103": [7.55, 0.89, 4.58], "Y104": [3.33, 9.3, 6.91], "Y105": [0.04, 7.68, 9.42], "H106": [10.51, 10.09, 5.8]}}, "gap_in_hse06_ev": 5.01, "gap_in_r2scan_ev": 3.98, "levels": [{"charges": "+1/0", "above_valence_edge_in_hse06_ev": 4.21, "below_conduction_edge_in_hse06_ev": 0.8, "above_valence_edge_in_r2scan_ev": 3.36}, {"charges": "0/−1", "above_valence_edge_in_hse06_ev": 2.1, "below_conduction_edge_in_hse06_ev": 2.91, "above_valence_edge_in_r2scan_ev": 1.24}, {"charges": "+1/−1", "above_valence_edge_in_hse06_ev": 3.15, "below_conduction_edge_in_hse06_ev": 1.86, "above_valence_edge_in_r2scan_ev": 2.3}], "vertical_levels": [{"from_charge": "0", "to_charge": "+1", "above_valence_edge_in_hse06_ev": 2.95, "below_conduction_edge_in_hse06_ev": 2.06}, {"from_charge": "−1", "to_charge": "0", "above_valence_edge_in_hse06_ev": 0.02, "below_conduction_edge_in_hse06_ev": 4.99}], "u_by_charge_in_hse06_ev": {"0": -2.11}, "states_in_hse06": [{"charge": "+1", "unpaired_electrons": 0, "carriers": "on or beside the defect", "lowest_of_the_charges_tried_at_fermi_levels": "below 3.15 eV", "formation_energy_in_hse06_ev": -2.95, "formation_energy_in_r2scan_ev": -2.08, "correction_included_in_hse06_ev": 0.1, "bonds_of_the_added_H": "O at 0.98, Y at 2.43 Å", "other_minima": [{"uncorrected_energy_over_this_in_hse06_ev": 0.1, "unpaired_electrons": 0}], "unpaired_electrons_tried_in_either_method": [0], "starts": {"HSE06": 2, "r²SCAN": 24}, "largest_force_ev_per_angstrom": 0.032, "relaxed_positions_of_atoms_that_moved_over_0.15_angstrom": {"O12": [8.24, 9.1, 4.5], "O63": [8.88, 11.49, 3.2], "Y85": [9.31, 6.96, 0.0], "Y93": [8.2, 9.34, 2.01], "Y98": [8.37, 3.54, 10.07], "H106": [8.62, 9.98, 4.32]}}, {"charge": "0", "unpaired_electrons": 1, "carriers": "on or beside the defect", "formation_energy_in_hse06_ev": 1.26, "formation_energy_in_r2scan_ev": 1.28, "bonds_of_the_added_H": "O at 0.99, Y at 2.53 Å", "atoms_with_most_spin": [{"atom": "H106", "spin": 0.35}], "unpaired_electrons_tried_in_either_method": [1], "starts": {"HSE06": 2, "r²SCAN": 24}, "largest_force_ev_per_angstrom": 0.017, "relaxed_positions_of_atoms_that_moved_over_0.15_angstrom": {"O12": [8.07, 9.08, 4.38], "O46": [10.55, 8.67, 7.54], "Y93": [8.16, 9.56, 2.05], "H106": [8.95, 9.52, 4.5]}}, {"charge": "−1", "unpaired_electrons": 0, "lowest_of_the_charges_tried_at_fermi_levels": "above 3.15 eV", "formation_energy_in_hse06_ev": 3.36, "formation_energy_in_r2scan_ev": 2.52, "correction_included_in_hse06_ev": 0.09, "bonds_of_the_added_H": "Y at 2.29, Y at 2.33, Y at 2.38 Å", "unpaired_electrons_tried_in_either_method": [0], "starts": {"HSE06": 1, "r²SCAN": 16}, "largest_force_ev_per_angstrom": 0.036, "relaxed_positions_of_atoms_that_moved_over_0.15_angstrom": {"O32": [3.08, 2.29, 5.97], "O35": [1.64, 0.73, 9.03], "O38": [7.49, 11.46, 6.35], "O55": [12.07, 0.58, 6.08], "O58": [1.63, 9.52, 8.65], "Y65": [1.44, 2.15, 7.36], "Y71": [8.99, 1.08, 7.54], "Y77": [8.37, 9.18, 6.75], "Y96": [0.13, 10.64, 7.5], "H106": [9.97, 10.74, 5.94]}}]}